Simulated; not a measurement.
{"formula": "CH2HgN5", "space_group": "P2_1/c", "property": "relaxed structure and formation energy", "method": {"name": "r²SCAN+rVV10", "program": "dft", "known_error": "On molecular and organic crystals with hydrogen in our tests, none with a Hubbard U, it put 14 formation energies 0.1 eV per atom below their measured enthalpies, and made volumes 5% too small, on average. Its competing phases and elements may have used any of our builds. Put on one zero, their energies agreed within 0.13 meV per atom in nine of ten, but about one magnetic run in fifty ended in another state."}, "notes": ["The values with spin–orbit coupling rest on a further run, with no atom moved. All the others leave it out.", "The hull is built from a list of measured and predicted phases of these elements, in the same method. Most of those were relaxed by a learned potential and then loosely by DFT, which in a few left the potential's cell as it was.", "The formation energy leaves out zero-point energy, which matters with so much hydrogen, and in our tests those of compounds rich in N–H bonds lay 0.06 to 0.19 eV per atom below their measured enthalpies.", "An organic compound can lie far above the hull and still keep, since its bonds change only over high barriers.", "The groups are judged by their atoms' distances, and leave out bonds to metals.", "A label such as N1 counts that element's sites, in the structure's order.", "Our list of phases has no other structure of this formula, so none was compared.", "The gap in r²SCAN+rVV10 is typically 20 to 30% too narrow, by our tests."], "values": {"formation_energy_eV_per_atom": 0.113, "energy_above_hull_meV_per_atom": 256, "cohesive_energy_eV_per_atom": 4.01, "band_gap_eV": 3.6, "gap_is_direct": false, "least_direct_gap_eV": 3.78, "density_g_per_cm3": 4.47, "volume_Å3_per_atom": 11.76, "magnetic_order": "none", "formation_energy_with_spin_orbit_eV_per_atom": 0.112, "band_gap_with_spin_orbit_eV": 3.6, "least_direct_gap_with_spin_orbit_eV": 3.74, "covalent_groups_of_non_metals_per_formula_unit": {"CH2N5": 1}, "dimensions_of_bonding": 2, "is_polar": false, "nearest_neighbours_Å": {"N–H": 1.02, "N–N": 1.29, "C–N": 1.34, "Hg–N": 2.18}, "neighbours": {"Hg": "3 N (1 at 2.18, 1 at 2.45 and 1 at 2.86 Å) and 1 Hg at 2.53 Å [HgN₃, with angles of 78, 91 and 100°; 4 more N at 3.20 to 3.25 Å]", "C": "3 N (2 at 1.34 and 1 at 1.36 Å)", "N1 and N5": "2 N at 1.29 to 1.35 Å (109 to 110° apart)", "N2": "1 C at 1.34 Å, 1 N at 1.35 Å (C–N–N 106°) and 1 Hg at 2.18 Å", "N3": "2 H at 1.02 Å (115° apart), 1 C at 1.36 Å and 1 Hg at 2.86 Å (C–N–Hg 112°)", "N4": "1 C at 1.34 Å, 1 N at 1.35 Å (C–N–N 106°) and 1 Hg at 2.45 Å", "H1": "1 N at 1.02 Å, facing 1 N at 2.01 Å (N–H···N 165°)", "H2": "1 N at 1.02 Å, facing 1 N at 2.45 Å (N–H···N 156°)"}, "shortest_distances_of_other_pairs_Å": {"Hg–C": 3.15}, "lowest_mixture_of_other_formulas": [{"formula": "C3H6N6", "space_group": "P2_1/c", "share_of_atoms": 0.556, "formation_energy_eV_per_atom": -0.23}, {"formula": "N2", "space_group": "P4_2/mnm", "share_of_atoms": 0.333, "formation_energy_eV_per_atom": -0.047, "structure_is_from": "the Materials Project"}, {"formula": "Hg", "share_of_atoms": 0.111}], "energy_above_that_mixture_meV_per_atom": 256}, "measured": ["Measured at 298 K: a = 5.095 Å, b = 13.021 Å, c = 6.826 Å and β = 105.26° (Liu et al., CrystEngComm, 2016; COD 7226506). The relaxed volume is 3.1% smaller. In the measured cell, the relaxed fractional coordinates put every atom but H within 0.20 Å of its measured place, and every H within 0.48 Å. A measured place of H is often rough, above all where it was found with X-rays, which hardly see H and put it too near the atom that it is bonded to.", "Measured: volume 12.14 Å³/atom (298 K, diffraction)."], "structure": {"cell": {"a": 5.073, "b": 13.016, "c": 6.613, "beta": 104.12}, "sites": [["Hg", "4e", 0.0498, 0.0948, 0.031], ["C", "4e", 0.4349, 0.7218, 0.2381], ["N", "4e", 0.2422, 0.1726, 0.6271], ["N", "4e", 0.3063, 0.2265, 0.1504], ["N", "4e", 0.2864, 0.6347, 0.1874], ["N", "4e", 0.3406, 0.6828, 0.6942], ["N", "4e", 0.4519, 0.1193, 0.7199], ["H", "4e", 0.1215, 0.6406, 0.0631], ["H", "4e", 0.3904, 0.5675, 0.1956]], "relaxed_in": "r²SCAN+rVV10", "before_relaxation": {"source": "a measured one from the Crystallography Open Database", "space_group": "P2_1/c", "cell": {"a": 5.095, "b": 13.021, "c": 6.826, "beta": 105.26}, "sites": [["Hg", "4e", 0.0126, 0.0966, 0.0138], ["C", "4e", 0.455, 0.721, 0.248], ["N", "4e", 0.218, 0.1733, 0.6197], ["N", "4e", 0.284, 0.2271, 0.1413], ["N", "4e", 0.314, 0.6362, 0.2028], ["N", "4e", 0.3644, 0.6831, 0.6993], ["N", "4e", 0.428, 0.1191, 0.7156], ["H", "4e", 0.1458, 0.6388, 0.1353], ["H", "4e", 0.3895, 0.5779, 0.2407]]}}, "notes_on_the_results": {"notes": ["DFT reaches this structure both by itself and after a learned potential has taken the relaxation's first steps. No distortion of lower symmetry was looked for, except any that an order of spins or orbitals brings, so the crystal may be unstable against one.", "Through its 3 N, Hg shares corners with 3 C. Through its 3 N, C shares corners with 3 Hg.", "The strongest bonds, judged by their lengths, form layers, and the shortest contact between those is Hg–N at 2.86 Å.", "The formation energy is relative to solid Hg, graphite, N₂ molecules and H₂ molecules.", "The relaxed crystal is itself among the listed phases, and the Materials Project or the COD lists a sample in its space group.", "No moments survive from a start with parallel spins.", "The band gap is indirect, from the zone-boundary point k = (0.5, 0, 0) to Γ. The least direct gap lies at Γ. Here k is in the reciprocal axes of the conventional cell."]}, "run_times": {"relaxation_and_ground_state": ["The learned potential PET-MAD, first guess at the structure, which DFT may not use (36 atoms): 18 s on 4 vCPUs (Intel Xeon).", "r²SCAN+rVV10 single point, 2 runs (36 atoms, spin-polarised): 12 s (20 k-points) and 13 s (24 k-points) on 16 vCPUs (AMD EPYC).", "r²SCAN+rVV10 single point (36 atoms, 18 k-points): 14 s on 4 vCPUs (AMD EPYC).", "r²SCAN+rVV10 relaxation, 5 runs (36 atoms): from 8 s (24 k-points, 2 steps) to 25 s (20 k-points, 15 steps) on 16 vCPUs (AMD EPYC), summing to 83 s.", "r²SCAN+rVV10 single point with band energies, 2 runs (36 atoms, 24 k-points): 11 s (bands at 21 k-points) and 16 s (bands at 64 k-points) on 16 vCPUs (AMD EPYC).", "r²SCAN+rVV10+SOC single point with band energies (36 atoms, 18 k-points, bands at 14 k-points): 28 s on 16 vCPUs (AMD EPYC).", "Together these used 46 vCPU-minutes."]}}